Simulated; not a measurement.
{"formula": "BaSrTiS4", "space_group": "P2_1/m", "property": "spin–orbit splittings at the band edges", "method": {"name": "r²SCAN with spin–orbit coupling", "program": "dft", "known_error": "In our tests on 11 semiconductors with no atom heavier than tellurium, r²SCAN's split-off energies were typically 5% under the measured ones (in Carrier and Wei, arXiv:cond-mat/0403409), while its gaps are usually too narrow, and its spin splittings have had only one test against measurement (Sakano et al., arXiv:1205.3005)."}, "notes": ["The bands, and so the gap, were made self-consistent with spin–orbit coupling, with no atom moved.", "The crystal has an inversion, which with time reversal keeps every level twofold, so no band's spins are split.", "Coordinates of k are in the reciprocal axes of the conventional cell.", "The remaining notes are on the crystal's structure and ground state.", "The gap in r²SCAN+rVV10 is typically 20 to 30% too narrow, by our tests."], "values": {"r²SCAN_gap_without_the_coupling_eV": 2.51, "r²SCAN_gap_with_the_coupling_eV": 2.51, "valence_top_at": "near k = (0.29, 0, −0.04)", "conduction_bottom_at": "near k = (0.25, 0, 0.04)", "valence_spin_splitting_meV": 0, "valence_spin_splitting_coefficient_α_eV_Å": 0, "conduction_spin_splitting_meV": 0, "conduction_spin_splitting_coefficient_α_eV_Å": 0}, "structure": {"cell": {"a": 6.799, "b": 6.709, "c": 8.652, "beta": 108.51}, "sites": [["Ba", "2e", 0.2219, 0.25, 0.4296], ["Sr", "2e", 0.2805, 0.25, 0.9515], ["Ti", "2e", 0.7203, 0.25, 0.8062], ["S", "2e", 0.902, 0.25, 0.0715], ["S", "2e", 0.9188, 0.25, 0.6399], ["S", "4f", 0.503, 0.0059, 0.2508]], "relaxed_in": "r²SCAN+rVV10", "starting_structure": "a calculated one from the Alexandria database"}, "ground_state": {"method": "r²SCAN+rVV10", "program": "dft", "energy_above_hull_meV_per_atom": 20, "magnetic_order": "none"}, "notes_on_the_results": {"notes": ["Without the coupling, neither edge is a threefold level that lies clear of the other bands, so no split-off energy is given."]}, "run_times": {"this_property": ["r²SCAN single point, 2 runs (14 atoms): 10 s (24 k-points) and 26 s (96 k-points) on 4 vCPUs (AMD EPYC).", "r²SCAN single point with band energies (14 atoms, 24 k-points, bands at 85 k-points): 18 s on 16 vCPUs (AMD EPYC).", "r²SCAN single point with band energies, 2 runs (14 atoms, 24 k-points): 13 s (bands at 10 k-points) and 18 s (bands at 28 k-points) on 4 vCPUs (AMD EPYC).", "r²SCAN+SOC single point with band energies (14 atoms, 24 k-points, with a search for the band edges over many further k-points): 23 s on 16 vCPUs (AMD EPYC).", "Together these used 15 vCPU-minutes."]}}